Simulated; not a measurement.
{"formula": "MgHfZn3", "space_group": "Cmcm", "property": "electric field gradients and quadrupole couplings", "method": {"name": "r²SCAN", "program": "dft", "known_error": "In our tests on 74 crystals, 83 quadrupole couplings of various elements lay typically 10% from the measured ones, and within 25% four times in five, though small ones can be far off."}, "notes": ["The gradients are for atoms at rest. Vzz is the tensor's principal value of largest size. A coupling is the size of eQVzz/h, for the isotope's tabulated quadrupole moment Q (Stone, IAEA, INDC(NDS)-0833, 2021). A site's number counts its element's sites in the structure's order.", "Spin–orbit coupling is left out, which can move the gradients at and beside Hf. In our tests it moved some heavy elements' by next to nothing, and Bi's in Bi₂Se₃ by over half."], "caution": "Some of these results are doubtful; see the notes after them.", "structure": {"cell": {"a": 3.121, "b": 25.218, "c": 4.305}, "sites": [["Mg", "4c", 0, 0.215, 0.25], ["Hf", "4c", 0, 0.9281, 0.25], ["Zn", "4c", 0, 0.3279, 0.25], ["Zn", "4c", 0, 0.5243, 0.25], ["Zn", "4c", 0, 0.6215, 0.25]], "relaxed_in": "r²SCAN", "starting_structure": "a calculated one from the Alexandria database"}, "values": {"sites": {"Mg": {"Vzz_1e21_V_per_m2": -0.34, "asymmetry": 0.51, "isotope": "25Mg", "quadrupole_coupling_size_MHz": 1.63, "highest_NQR_line_MHz": 0.466}, "Hf": {"Vzz_1e21_V_per_m2": -30.2, "asymmetry": 0.1, "isotope": "177Hf", "quadrupole_coupling_size_MHz": 2460, "highest_NQR_line_MHz": 527}, "Zn1": {"Vzz_1e21_V_per_m2": 5.75, "asymmetry": 0.26, "Vzz_axis": "along a", "isotope": "67Zn", "quadrupole_coupling_size_MHz": 17.0, "highest_NQR_line_MHz": 5.02}, "Zn2": {"Vzz_1e21_V_per_m2": 3.75, "asymmetry": 0.31, "Vzz_axis": "along a", "isotope": "67Zn", "quadrupole_coupling_size_MHz": 11.1, "highest_NQR_line_MHz": 3.26}, "Zn3": {"Vzz_1e21_V_per_m2": 5.64, "asymmetry": 0.85, "Vzz_axis": "along a", "isotope": "67Zn", "quadrupole_coupling_size_MHz": 16.6, "highest_NQR_line_MHz": 4.5}}}, "ground_state": {"method": "r²SCAN", "program": "dft", "energy_above_hull_meV_per_atom": 32, "magnetic_order": "none"}, "notes_on_the_results": {"notes": ["At Mg and Hf, a coarser mesh of k-points may change the gradient by up to a quarter, or by 0.04 × 10²¹ V/m² where it is small.", "Where the asymmetry is near 1, Vzz's sign and axis say little."]}, "run_times": {"this_property": ["r²SCAN single point with electric field gradients, 2 runs (10 atoms): 20 s (1,280 k-points) and 35 s (2,880 k-points) on 16 vCPUs (AMD EPYC)."]}}